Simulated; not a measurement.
{"film": "amorphous In–Ga–Zn oxide (In:Ga:Zn = 5:1:6)", "defect": "an oxygen vacancy", "method": "Plane-wave PAW DFT in VASP 6.6.1, with the potentials In_d, Ga_d_GW, Zn, O and H, at 450 eV, in a periodic amorphous cell of about 72 metal atoms, made self-consistent at the one k-point (¼, ¼, ¼). Each run begins with a rough one in PBEsol, which in a charged cell gives a BRMIX warning, as it starts from neutral atoms. Every run is a single point at a structure that r²SCAN relaxed in our DFT code, in a cell that a learned potential had quenched. A defect's structure is a minimum from a search about one site. It needn't be the lowest there, nor its charge the stable one. The cell has one defect for about 100 O, and a uniform background cancels any charge. Its O are matched to the perfect film's by the least movement, which also names any vacant site, and a distance from the defect is from the nearest of that site and its H. The O K edge is the absorption of X-rays by one O's 1s electron, in the dipole approximation, as the mean of three polarisations. The cell is made self-consistent, without spin, with a whole 1s electron or half of one taken from that O and from the cell, in the meta-GGA r²SCAN or LAK. With that density held, the empty levels are found at four special k-points. A line's energy is its level, plus the cost in total energy of the whole hole in the same functional, plus one constant for each method, which puts crystalline ZnO's highest peak at 537.6 eV, the median of seven published spectra, which span 1.1 eV. Lines are Gaussians, 1 eV wide at half height, and there are no vibrations or excitations of a second electron. Everything is for 528 to 548 eV. The edge is where the cross-section first reaches 0.25 Mb, the mean energy is weighted by it, and a peak is a maximum that stands out by 3% of the highest. An initial-state shift is the depth of r²SCAN's 1s level with no hole, less the mean in the perfect cell. For that, the levels of the half of the atoms that lie furthest from the defect are aligned with the perfect cell's. The O is the hydroxyl's, or at a vacancy the one within 4 Å whose level the vacancy changes most, up or down. It's compared with the O at the same site of the perfect film. A film's spectrum would be the mean over all its O. In, Ga and Zn count as bonded to O within 2.65, 2.35 and 2.5 Å, and to H within 2.45, 2.2 and 2.25, and H to O within 1.3.", "film's_making": "The film is modelled by 7 cubic, periodic and stoichiometric cells of 162 atoms, with no surface and no hydrogen of their own. A learned potential cooled each from a melt, at 10 K/ps from 1,900 to 700 K, at no pressure. 1 more of this film's cells was dropped for beginning to crystallise. r²SCAN relaxed the cells to zero pressure, though a cube keeps a shear stress of about 1 GPa, and aged them: it put a vacancy (neutral, and +2) or a proton at each O, or a hydride beside each metal atom, relaxed, undid that and relaxed again, and kept any form that was over 0.04 eV lower with no O–O or metal–metal bond. A wider search can still find lower ones. A sputtered or ALD film isn't made so, and its structure may differ.", "known_errors": "At three sites in r²SCAN with a whole hole, a 3×3×3 mesh in place of the four k-points changed the cross-section by 1% on average, and moved the edge and peaks by at most 0.1 eV, though a faint peak can come or go. No larger cell was tried, and no second code has repeated a spectrum.", "lab_check": "Six measured peaks of crystalline β-Ga₂O₃, In₂O₃ and Mg(OH)₂ were compared with our nearest ones. On the scale that we had fixed beforehand, from the highest peaks of ZnO and MgO, r²SCAN's with a whole hole were 1.0 eV off on average, or 30% of the peaks' spacing, which misses our bar of 15%. That matched different peaks of MgO, so after seeing the spectra we set the scale here on ZnO alone. On it the miss is 0.5 eV (15%) with a whole hole in either functional, which is no fresh test. Half a hole does as well on the oxides, but gives no separate first peak in the hydroxide. The heights weren't checked, and we found no measured spectrum of a film like these or of a defect.", "series": "O K edges: oxygen vacancies in amorphous In–Ga–Zn oxide (In:Ga:Zn = 5:1:6)", "cell": {"name": "cell 6, site 130", "atoms_with_no_defect": "In30 Ga6 Zn36 O90", "side_Å": 12.75, "film's_density_g/cm³": 6.14}, "charge": "0", "metals_about_the_vacant_site_in_the_perfect_film": "InZn2", "atoms_within_4_Å_of_the_defect_or_described_below,_by_their_numbers_in_this_cell,_xyz_in_Å": "the vacant site: 0.00 0.00 0.00; In 15: 0.46 -0.57 -1.04; Zn 68: 0.15 1.73 0.15; O 146: 1.07 -2.40 0.02; Zn 61: 0.62 -1.85 1.87; O 126: -1.09 -1.69 -1.97; Zn 45: -2.06 -0.64 1.83; O 150: -1.89 -2.12 0.60; O 137: 0.98 2.03 1.92; O 105: -0.48 -0.68 2.99; O 78: 1.60 2.64 -0.84; Zn 56: -2.76 -1.15 -1.25; O 159: 1.64 -0.22 -2.81; Zn 65: -2.70 1.93 0.41; O 95: -2.24 1.32 2.14; O 149: -1.31 3.11 -0.29; O 101: -3.45 0.18 -0.15; Zn 39: 2.40 1.44 -2.18; In 7: -0.76 -3.52 -0.59; In 25: -0.53 1.44 3.45", "about_this_form": ["The film doesn't go back once this defect is undone, so its changes include a lasting rearrangement."], "O": "atom 146", "is": "the most changed O within 4 Å", "neighbours_(and_how_many_O_each_metal_has)": "Zn at 1.97 Å (4 O), In at 2.20 Å (3 O), In at 2.23 Å (6 O), In at 2.41 Å (6 O)", "from_the_defect_Å": 2.62, "in_the_perfect_film": "Zn at 2.01 Å (5 O), In at 2.13 Å (5 O), In at 2.15 Å (6 O), In at 2.55 Å (5 O)", "moved_from_there_Å": 0.4, "initial-state_shift_in_r²SCAN_eV": 0.44, "of_which_the_change_from_the_perfect_film_eV": 0.36, "absorption_in_the_perfect_film": {"cross-section_in_Mb_at_every_0.5_eV_from_528_eV": {"r²SCAN, whole hole": "0.00 0.00 0.00 0.00 0.00 0.02 0.08 0.20 0.41 0.71 1.05 1.25 1.14 0.83 0.60 0.50 0.50 0.65 0.82 0.82 0.65 0.58 0.63 0.64 0.59 0.51 0.44 0.43 0.41 0.40 0.40 0.36 0.30 0.28 0.27 0.27 0.29 0.28 0.27 0.28 0.30", "r²SCAN, half a hole": "0.00 0.00 0.00 0.01 0.02 0.06 0.14 0.27 0.45 0.72 1.05 1.25 1.16 1.00 0.79 0.59 0.63 0.85 1.02 0.91 0.75 0.74 0.82 0.87 0.76 0.62 0.57 0.56 0.53 0.52 0.48 0.41 0.36 0.34 0.34 0.36 0.33 0.30 0.30 0.32 0.33", "LAK, whole hole": "0.00 0.00 0.00 0.00 0.01 0.03 0.08 0.20 0.41 0.70 1.05 1.26 1.12 0.78 0.56 0.48 0.49 0.63 0.80 0.80 0.64 0.56 0.61 0.62 0.58 0.51 0.43 0.41 0.40 0.38 0.38 0.35 0.30 0.27 0.27 0.27 0.28 0.28 0.27 0.28 0.29"}, "peaks_in_eV_(and_Mb)": {"r²SCAN, whole hole": "533.6 (1.26), 537.2 (0.85), 539.3 (0.64)", "r²SCAN, half a hole": "533.5 (1.25), 537.0 (1.02), 539.4 (0.87)", "LAK, whole hole": "533.5 (1.26), 537.2 (0.83), 539.3 (0.62)"}, "edge_eV": {"r²SCAN, whole hole": 531.64, "r²SCAN, half a hole": 531.45, "LAK, whole hole": 531.64}, "mean_energy_eV": {"r²SCAN, whole hole": 538.02, "r²SCAN, half a hole": 538.16, "LAK, whole hole": 538.02}}, "absorption_with_the_defect": {"cross-section_in_Mb_at_every_0.5_eV_from_528_eV": {"r²SCAN, whole hole": "0.00 0.00 0.00 0.00 0.00 0.02 0.06 0.18 0.43 0.74 0.96 1.18 1.26 1.07 0.93 0.81 0.64 0.65 0.76 0.73 0.59 0.52 0.47 0.41 0.39 0.36 0.31 0.28 0.26 0.24 0.23 0.26 0.30 0.32 0.34 0.34 0.36 0.37 0.35 0.34 0.35", "r²SCAN, half a hole": "0.00 0.00 0.00 0.01 0.02 0.06 0.12 0.27 0.51 0.72 0.97 1.26 1.27 1.12 1.12 1.01 0.91 0.99 1.02 0.90 0.77 0.70 0.62 0.59 0.52 0.44 0.38 0.34 0.30 0.27 0.28 0.32 0.34 0.36 0.37 0.39 0.41 0.38 0.37 0.37 0.37", "LAK, whole hole": "0.00 0.00 0.00 0.00 0.00 0.02 0.07 0.20 0.46 0.74 0.96 1.19 1.27 1.06 0.90 0.78 0.61 0.61 0.71 0.70 0.57 0.49 0.44 0.39 0.38 0.35 0.31 0.27 0.25 0.24 0.23 0.25 0.29 0.31 0.33 0.34 0.36 0.36 0.34 0.34 0.35"}, "peaks_in_eV_(and_Mb)": {"r²SCAN, whole hole": "533.9 (1.27), 537.2 (0.77)", "r²SCAN, half a hole": "533.7 (1.31), 536.8 (1.02), 545.9 (0.41)", "LAK, whole hole": "533.9 (1.28), 537.2 (0.73)"}, "edge_eV": {"r²SCAN, whole hole": 531.67, "r²SCAN, half a hole": 531.44, "LAK, whole hole": 531.62}, "mean_energy_eV": {"r²SCAN, whole hole": 537.83, "r²SCAN, half a hole": 537.85, "LAK, whole hole": 537.8}}, "change_from_the_perfect_film_eV": {"edge": {"r²SCAN, whole hole": 0.03, "r²SCAN, half a hole": -0.01, "LAK, whole hole": -0.03}, "mean energy": {"r²SCAN, whole hole": -0.19, "r²SCAN, half a hole": -0.32, "LAK, whole hole": -0.22}}, "run_times": ["r²SCAN ground state, with core levels and field gradients, in VASP, 2 runs (161 to 162 atoms): 582 to 634 s each on 16 vCPUs (AMD EPYC, Intel Xeon).", "r²SCAN single point with a core hole, and its absorption at that density, in VASP, 2 runs (161 to 162 atoms): 1,752 to 2,617 s each on 16 vCPUs (AMD EPYC).", "r²SCAN single point with half a core hole, and its absorption at that density, in VASP, 2 runs (161 to 162 atoms): 1,959 to 2,482 s each on 16 vCPUs (AMD EPYC).", "LAK single point with a core hole, and its absorption at that density, in VASP, 2 runs (161 to 162 atoms): 1,764 to 2,130 s each on 16 vCPUs (AMD EPYC).", "LAK ground state, with core levels and field gradients, in VASP, 2 runs (161 to 162 atoms): 611 to 693 s each on 16 vCPUs (AMD EPYC, Intel Xeon)."]}